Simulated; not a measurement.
{"formula": "RuAgAs", "space_group": "P4/nmm", "property": "optical response and colour of a metal", "method": {"name": "r²SCAN", "program": "dft", "known_error": "In our tests on 21 metals, its reflectance near 633 nm missed the measured one by 4 percentage points in the median, but by 19 to 28 in copper, TiN and AuAl₂, and in an earlier test by 38 in VN."}, "notes": ["The spectrum is that of independent particles, without local fields or spin–orbit coupling. The free electrons' damping isn't calculated, but taken as 0.1 eV. The transitions between bands are smeared by 0.1 eV, and their lifetimes, which would smooth peaks and dips, are left out.", "A reflectance is a flat surface's at normal incidence, and the colour is that of its mirror reflection in daylight. They and ε are means over polarisations. The film is free-standing and has that mean ε, and the sunlight is AM1.5G. The sphere is far smaller than the wavelength, and a value for a range is a mean over photon energy.", "r²SCAN puts the filled d bands of Ag too high, so any transitions from them begin too low, in a true metal by some tenths of an eV.", "The lowest plasmon is taken as the first energy at which ε₁ rises through zero with an ε₂ under 2, or under 5 if that zero is sharp. The strongest peak of energy loss can lie far higher. Over 8 eV ε₁ often grazes zero, so the plasmon can be many eV wide, and another zero could have counted. Its energy hasn't been tested against measurement."], "structure": {"origin_choice": 2, "cell": {"a": 4.095, "c": 6.064}, "sites": [["Ru", "2a", 0.75, 0.25, 0], ["Ag", "2c", 0.25, 0.25, 0.3543], ["As", "2c", 0.25, 0.25, 0.7799]], "relaxed_in": "r²SCAN", "starting_structure": "a calculated one from the Alexandria database"}, "values": {"unscreened_plasma_energy_of_free_electrons_eV": 2.86, "least_unscreened_plasma_energy_over_polarisations_eV": 1.84, "polarisation_of_plasmon_and_onset": "across c", "lowest_plasmon_eV": 17.67, "interband_onset_eV": null, "reflectance_percent": {"450 nm": 42, "550 nm": 58, "633 nm": 56, "650 nm": 55}, "permittivity_at_633_nm": {"ε1": 15, "ε2": 31}, "interband_ε2": {"0.5 eV": 15, "0.75 eV": 12, "1 eV": 9.5, "1.25 eV": 9.9, "1.5 eV": 13, "2 eV": 31, "3 eV": 11, "5 eV": 8.9}, "colour_CIELAB": {"L*": 80, "a*": -5, "b*": 12, "C*": 13}, "sunlight_absorbed_by_an_opaque_piece_percent": 52, "daylight_through_a_10_nm_film_percent": 18, "width_of_hyperbolic_range_eV": 0.0, "absorption_of_a_small_sphere_in_water_um2_per_um3": {"400 to 700 nm": 14, "700 to 1350 nm": 3.1}, "mean_interband_ε2_from_800_to_2500_nm": 12}, "ground_state": {"method": "r²SCAN", "program": "dft", "energy_above_hull_meV_per_atom": 83, "magnetic_order": "none"}, "notes_on_the_results": {"notes": ["The free electrons' plasma energy is 2.86 eV (3.3 across c and 1.8 along c). The plasmon is given for light polarised across c, where the crystal conducts best. That polarisation's ε₁ first rises through zero at 0.74 eV, but with an ε₂ of 19 that is too damped to count as a plasmon. The lowest zero that is sharp, or has little loss, is the plasmon at 17.67 eV.", "Up to 8 eV, the mean ε₂ of the transitions between bands has local peaks of 16 at 0.6 eV, 31 at 2.0 eV, 14 at 4.4 eV and 9.1 at 6.6 eV. For light polarised across c, the ε₂ of the transitions between bands is already over 1 at 0.3 eV, the lowest energy that is looked at, so no onset is given. A clear window, in which it stays under 1 just above the plasmon, is looked for only where the plasmon lies under 5 eV.", "At 633 nm, depending on the polarisation, it reflects 55% across c and 58% along c, a contrast of 4 points by the unrounded values.", "Between 0.5 and 5 eV, a small sphere of it in water absorbs with its most prominent peak at 3.88 eV, where its cross-section for each volume is 30 μm² per μm³ and ε is 0.42 + 9.5i for the polarisation that absorbs most. By 5 eV that cross-section has risen further, to 52. The sphere's plasmon needs ε₁ near −3.5 and a small ε₂.", "From 4.38 eV to 5.71 eV, ε₁ is negative for one polarisation and positive for another, and that is the widest of several such stretches. But to count as hyperbolic it has to be larger in size than ε₂ in both, and no such range is 0.05 eV wide. Within that stretch it comes nearest at 5.08 eV, where ε is −4.0 + 7.1i across c and 5.4 + 9.7i along c."]}, "run_times": {"this_property": ["r²SCAN single point with independent-particle optics (6 atoms, 576 k-points, 93 bands, k·p interpolation between the k-points): 47 s on 4 vCPUs (AMD EPYC)."]}}